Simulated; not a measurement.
{"formula": "MnCl2·H2O", "space_group": "Pnma", "property": "effective masses", "method": {"name": "r²SCAN+U+rVV10 without spin–orbit coupling or phonons, as the bare bands' conductivity masses, averaged over each edge's carriers at 300 K", "program": "The DFT code and BoltzTraP2 26.3.1", "known_error": "We have no test on magnets, whose masses depend strongly on the functional and the U."}, "notes": ["A carrier's mass is the harmonic mean over directions.", "The distance to the next band is the least at one k-point, among the states within 0.1 eV of the edge.", "The moments are held in their order, which a real crystal may have lost at 300 K. Another order, even of nearly the same energy, can halve or double a heavy mass.", "Values are capped at 50 mₑ. A heavier mass is only rough, and the interpolation's noise can make it far too light.", "These masses can depend strongly on the U, and with the same U two codes differed by a quarter in one of our tests. Real carriers in such a crystal may hop as small polarons, which are left out.", "Coordinates of k are in the reciprocal axes of the conventional cell.", "The remaining notes are on the crystal's structure and ground state.", "In our tests on five chlorides and bromides, the gap in r²SCAN with a U was up to 1.5 eV too narrow.", "r²SCAN+U+rVV10 can choose the wrong magnetic order, or give one to a crystal that really has none."], "caution": "The crystal's structure or ground state is in some doubt; see the notes after the results.", "structure": {"cell": {"a": 8.958, "b": 3.669, "c": 11.35}, "sites": [["Mn", "4c", 0.1835, 0.25, 0.0193], ["O", "4c", 0.3399, 0.25, 0.1572], ["H", "4c", 0.3136, 0.25, 0.2403], ["H", "4c", 0.4478, 0.25, 0.1496], ["Cl", "4c", 0.1855, 0.25, 0.4085], ["Cl", "4c", 0.4657, 0.25, 0.6287]], "relaxed_in": "r²SCAN+U+rVV10 (U = 1.7 eV on Mn)", "starting_structure": "a measured one, of the deuterated compound, from the Crystallography Open Database"}, "values": {"electron_mass_mₑ": 2.3, "electron_masses_by_direction_mₑ": {"along b": 0.78, "along a": 20, "along c": "over 50"}, "electron_density_of_states_mass_mₑ": 4.4, "effective_density_of_conduction_states_at_300_K_per_cm3": 2.4e+20, "conduction_bottom_at": "Γ", "distance_to_the_next_conduction_band_of_its_spin_eV": 0.23, "hole_mass_mₑ": 2.0, "hole_masses_by_direction_mₑ": {"along b": 0.69, "along a": 36, "along c": "over 50"}, "hole_density_of_states_mass_mₑ": 4.9, "effective_density_of_valence_states_at_300_K_per_cm3": 2.7e+20, "valence_top_at": "zone-boundary point k = (0.5, 0, 0)", "distance_to_the_next_valence_band_of_its_spin_eV": 0.03}, "ground_state": {"method": "r²SCAN+U+rVV10", "program": "dft", "energy_above_hull_meV_per_atom": 0, "magnetic_order": "antiferromagnetic", "kind_of_order_is_decided_in_this_method": false}, "notes_on_the_results": {"notes": ["Electrons, whose edge lies at Γ: 0.78 mₑ along b, 20.3 along a and 11000 along c, with a harmonic mean of 2.26. Their density-of-states mass, with all bands and valleys, is 4.45 mₑ. At the edge's own wavevector, the next band of its spin lies 0.28 eV higher. Among the states within 0.1 eV of the edge, that vertical distance falls to about 0.23 eV.", "Holes, whose edge lies at the zone-boundary point k = (0.5, 0, 0): 0.69 mₑ along b, 36.0 along a and over 1300 along c, with a harmonic mean of 2.02. Their density-of-states mass, with all bands and valleys, is 4.86 mₑ. At the edge's own wavevector, the next band of its spin lies 0.11 eV lower. Among the states within 0.1 eV of the edge, that vertical distance falls to about 0.03 eV.", "The remaining notes are on the crystal's structure and ground state.", "The magnetic order is undecided, since the lowest states are too close to rank with confidence.", "The gap depends on the order: in r²SCAN+U+rVV10 and on the same k-points, another state, with a net moment of 5.0 μB per formula unit, has a gap that is 0.05 eV narrower."]}, "run_times": {"this_property": ["r²SCAN+U+rVV10 single point with band energies, 6 runs (24 atoms, 120 k-points, spin-polarised): from 27 s (bands at 46 k-points) to 1.9 min (bands at 320 k-points) on 16 vCPUs (AMD EPYC), summing to 6.4 min.", "BoltzTraP2, band interpolation and Boltzmann transport (24 atoms, 14 bands, 479 irreducible k-points): 7 s on 4 vCPUs (AMD EPYC).", "Together these used 1.7 vCPU-hours."]}}